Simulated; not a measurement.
{"formula": "NpIn3", "space_group": "Pm-3m", "property": "electric field gradients and quadrupole couplings", "method": {"name": "r²SCAN", "program": "dft", "known_error": "In our tests on 74 crystals, none a known magnet or with a U, 83 quadrupole couplings lay typically 10% from the measured ones, but small ones can be far off, and in four salts with nearly degenerate d orbitals Fe's Mössbauer splittings were mostly 1.6 to 3 times too large."}, "notes": ["The gradients are for atoms at rest. Vzz is the tensor's principal value of largest size. A coupling is the size of eQVzz/h, for the isotope's tabulated quadrupole moment Q (Stone, IAEA, INDC(NDS)-0833, 2021).", "Spin–orbit coupling is left out, which can move the gradients at and beside Np and In. In our tests it moved some heavy elements' by next to nothing, and Bi's in Bi₂Se₃ by over half.", "The gradients are those of the magnetic state, whose order, uneven filling of the orbitals or slight distortion can give a site a gradient or an asymmetry that the structure's symmetry forbids. Where it makes a site's atoms differ, the largest is given. An NQR line leaves out the hyperfine field of that order, which would split it.", "The remaining notes are on the crystal's structure and ground state.", "A partly filled 5f shell has several states in r²SCAN, and a calculation can end in one that is up to 0.1 eV per atom above the lowest, with another gap and another ranking of the magnetic orders. In our tests, r²SCAN's volumes for metals with moments on uranium, plutonium or americium ran from 6% too small to 15% too large.", "The ground state's moments on neptunium are the spins alone, without the orbital moments that spin–orbit coupling brings. The real moments on neptunium, and their order, may be quite different, and in many such metals they vanish.", "DFT can miss strong correlation in the 5f bands of neptunium, so the real states at the Fermi level may be quite different.", "r²SCAN can give a metal moments that are too large, or that the real one lacks, and can choose the wrong order."], "caution": "The crystal's structure or ground state is in some doubt; see the notes after the results.", "values": {"sites": {"Np": {"Vzz_1e21_V_per_m2": null}, "In": {"Vzz_1e21_V_per_m2": 13.5, "asymmetry": 0.18, "Vzz_axis": "along ⟨100⟩", "isotope": "115In", "quadrupole_coupling_size_MHz": 251, "highest_NQR_line_MHz": 41.7}}}, "structure": {"cell": {"a": 4.638}, "sites": [["Np", "1a", 0, 0, 0], ["In", "3c", 0, 0.5, 0.5]], "relaxed_in": "r²SCAN", "starting_structure": "a calculated one from the Materials Project"}, "ground_state": {"method": "r²SCAN", "program": "dft", "energy_above_hull_meV_per_atom": 0, "magnetic_order": "antiferromagnetic", "kind_of_order_is_decided_in_this_method": false}, "notes_on_the_results": {"notes": ["In 10²¹ V/m², Vzz comes out as −1.35 (asymmetry 0.00) at Np. That isn't given as a value, since the f shell may be partly filled, and this calculation can't be relied on for which of its orbitals are filled.", "By Löwdin's projections, In's p orbital along the axis of Vzz holds 0.54 electrons, and the two across it 0.69 each on average. These counts move charge from anions to cations, so they compare only between sites with like neighbours, and to about 0.03 electron. In our tests an imbalance of under 0.2 electron followed the gradient poorly.", "The remaining notes are on the crystal's structure and ground state.", "Its orders lie further apart than couplings of spins could put them, mostly by their fillings of the 5f orbitals, so the order is in doubt."]}, "run_times": {"this_property": ["r²SCAN single point with electric field gradients, 2 runs (8 atoms, spin-polarised): 14 s (882 k-points) and 26 s (1,944 k-points) on 16 vCPUs (AMD EPYC).", "r²SCAN single point (8 atoms, 432 k-points, spin-polarised): 29 s on 4 vCPUs (AMD EPYC).", "Together these used 13 vCPU-minutes."]}}